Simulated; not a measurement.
{"material": "amorphous SiO₂/largely crystalline HfO₂ with an oxide layer of 75% Dy and 25% Ba", "family": "dipole layers between amorphous silica and largely crystalline hafnia", "design": {"dopant": "Dy", "codopant": "Ba", "share": 25}, "added_cations_1e14_per_cm2": {"Ba": 1.81, "Dy": 5.44}, "method": "Learned potentials made this structure. NEP89 quenched the two films, and PET-MAD relaxed them, and then, with every mass set to 25 u, melted the middle of the stack at 5000 K, held it at 3200 K for 4.5 ps, cooled it to 1400 K in 9 ps and then to 100 K, and relaxed it. r²SCAN in our DFT code at 500 eV (PAW, Γ point, dipole correction) then relaxed it for up to 12 steps, towards 0.12 eV/Å. Atoms tagged 0 stayed where the potentials put them, and those tagged 2 moved as one body. The undoped stacks' and crystalline oxides' values were calculated beforehand in our DFT code, with the same PAW files. A threshold shift is the vacuum step of a blank, which is the same stack with a layer of HfO₂, less this stack's. The learned potential is poor for open 4f shells, so it melted Y in place of Dy, and only the DFT relaxation tells the two apart. There Dy is trivalent, with its 4f electrons held in the core, so their levels are left out of the gap.", "check_against_measurements": "This method missed its check: for six elements, differences between mean shifts were 0.32 V off, where 0.25 was allowed and predicting no change gives 0.44. That supports a large change's direction, and not its size. The other quantities are unchecked. No measured shift was compared for Ba. Measured with Dy alone, in other stacks: about −0.25 V from a 1 nm cap, of which an unknown share reached the interface (Van Elshocht et al., Journal of Vacuum Science and Technology B 27, 209, 2009).", "limits": "There is no silicon channel, gate metal or fixed charge, and the layer was put at the interface by hand. The potentials have no explicit long-range electrostatics. PET-MAD's energies favour large dipoles more than r²SCAN's do, so it probably exaggerates differences between layers. The slab's free faces can set its gap. The melt's height is fixed by an assumed volume for each oxide, which the added thickness mostly repeats.", "note": "This is one small glass. Its step scatters from glass to glass by 0.6 to 1.2 V, depending on the layer, so only the mean of many is a prediction. A state's shares are as our DFT code divides it among the atoms, and another division would give other shares.", "caution": "Some of these results are doubtful; see the notes after them.", "zero_of_the_shifts": "The blank only adds HfO₂ to HfO₂, which should shift nothing, yet its vacuum step lies 0.26 ± 0.05 V from that of the stack with no layer, for an unknown cause. So the zero of these shifts is unsure by about that much, and those from the blank were mostly more negative than the measured ones.", "threshold_shift_of_all_cells_V": {"mean": -0.667, "standard_error": 0.075, "cells": 128, "mean_from_the_stack_with_no_layer": -0.402}, "r2SCAN": {"vacuum_step_hafnia_less_silica_eV": -0.599, "slab_gap_eV": 4.031, "highest_filled_state_shares": {"O": 0.94, "Si": 0.01, "Hf": 0.02, "Ba": 0.01, "Dy": 0.03}, "lowest_empty_state_shares": {"O": 0.39, "Si": 0.0, "Hf": 0.61, "Ba": 0.0, "Dy": 0.0}, "threshold_shift_V": -0.369, "largest_force_left_eV_per_angstrom": 0.453, "dopants": {"Ba": {"effective_coordination_number": 4.5, "oxygen_bond_angstrom": 2.684, "share_of_its_oxygens_on_Si": 0.8, "share_of_its_oxygens_on_Hf": 0.1}, "Dy": {"effective_coordination_number": 5.36, "oxygen_bond_angstrom": 2.285, "share_of_its_oxygens_on_Si": 0.36, "share_of_its_oxygens_on_Hf": 0.6}}, "Si_O_Si_bridges": 43, "oxygens_on_one_Si": 10, "O_O_bonds": 0}, "structure_from_the_learned_potentials": {"cell_angstrom": [10.5, 10.5, 30.0], "elements": "O O O Si O O Si O O Si Si Si O O Si Si O Si O Si O Si Si Si O O Si O Si O O O Si Si O O Si O O Si O O Si O O O O O O O O O O Si O Si Si O O Si O O O O O O O O Si O O O O Hf Hf O O O O O O O O Hf Hf O O Hf O O O Hf O O O O Hf Hf O O O O Hf O Hf O O O Hf O Hf Hf O O O O O Hf Hf Hf O O O Hf Hf O O Hf O Hf O O O Hf O Hf O O O O Hf O Hf O Ba Dy O O O Dy O O Dy O O Dy O O Dy Dy Ba O O", "tags": "0110111100111100010000100000110111010111101111010000110011100111100010102121122122212112121111111122221112222122121112211221221112222211211222111111111111111111111", "positions_angstrom": [[9.99, 1.163, 5.662], [6.559, 0.579, 11.407], [2.728, 9.424, 13.248], [6.334, 0.602, 7.451], [10.265, 8.134, 9.59], [7.465, 5.123, 12.696], [8.111, 3.784, 12.082], [0.642, 8.947, 11.835], [8.33, 4.993, 8.154], [7.31, 4.896, 9.418], [10.269, 1.586, 9.491], [3.844, 7.358, 9.706], [8.642, 9.691, 10.882], [0.543, 2.532, 10.502], [10.016, 8.405, 8.042], [2.273, 7.023, 7.272], [2.165, 5.665, 6.373], [7.321, 6.603, 11.932], [5.89, 4.426, 8.738], [10.462, 2.546, 6.451], [2.137, 4.033, 8.443], [7.879, 7.685, 6.228], [3.542, 3.15, 12.233], [8.198, 4.75, 6.537], [9.816, 9.944, 7.541], [5.176, 10.099, 6.899], [4.969, 8.501, 7.121], [7.59, 0.715, 6.433], [6.09, 1.454, 12.727], [7.257, 6.27, 10.294], [8.616, 7.689, 7.666], [4.11, 4.273, 13.199], [0.745, 3.618, 11.626], [10.209, 9.373, 10.613], [2.608, 6.528, 8.796], [7.804, 3.789, 10.489], [9.007, 10.452, 6.216], [10.198, 4.01, 15.331], [3.45, 3.447, 10.631], [7.668, 0.342, 10.261], [2.588, 8.278, 15.638], [3.49, 7.952, 6.677], [9.969, 9.966, 16.04], [3.989, 5.879, 10.445], [8.699, 1.535, 9.882], [5.972, 0.694, 14.134], [8.546, 9.016, 5.464], [9.772, 3.893, 12.308], [6.987, 0.029, 8.816], [0.841, 7.789, 7.321], [8.214, 6.169, 5.694], [1.482, 3.083, 6.09], [2.11, 6.959, 12.801], [2.068, 9.537, 14.775], [6.249, 7.796, 6.383], [5.566, 3.624, 7.339], [2.723, 4.726, 9.894], [8.516, 7.428, 12.588], [0.396, 0.131, 9.844], [2.477, 4.132, 6.858], [10.492, 2.224, 8.033], [1.882, 3.023, 12.701], [5.89, 7.238, 12.35], [3.144, 8.387, 10.765], [4.558, 1.905, 12.364], [5.664, 2.043, 7.651], [4.088, 3.887, 6.71], [4.992, 8.235, 8.71], [2.147, 8.409, 12.114], [6.736, 4.058, 6.29], [1.39, 4.933, 10.874], [9.41, 3.754, 6.107], [3.699, 0.443, 22.522], [8.845, 0.441, 20.442], [2.287, 5.7, 23.007], [0.523, 2.542, 17.461], [2.551, 9.177, 20.874], [8.908, 2.202, 24.486], [8.909, 9.197, 24.487], [2.961, 5.71, 17.235], [1.172, 0.451, 22.721], [6.423, 3.952, 22.722], [0.85, 9.201, 24.533], [3.972, 7.498, 16.803], [10.203, 0.45, 24.114], [0.436, 9.374, 14.774], [10.231, 1.95, 20.302], [2.288, 9.2, 23.007], [6.365, 2.41, 16.822], [8.908, 5.702, 24.489], [0.349, 9.667, 17.402], [9.133, 3.782, 20.401], [7.731, 2.214, 20.887], [7.771, 0.581, 18.759], [7.87, 7.515, 18.84], [5.012, 0.71, 18.471], [4.098, 7.514, 20.384], [6.419, 2.19, 18.891], [8.951, 7.445, 22.529], [3.658, 9.198, 24.48], [8.951, 0.446, 22.53], [0.849, 2.201, 24.534], [1.285, 9.157, 19.062], [5.068, 9.272, 20.286], [1.773, 5.73, 18.905], [6.424, 0.453, 22.721], [3.698, 3.947, 22.523], [1.17, 3.95, 22.719], [4.951, 7.45, 24.108], [2.642, 5.816, 20.726], [7.539, 9.201, 23.014], [2.286, 2.201, 23.006], [7.793, 9.195, 20.908], [6.097, 2.2, 24.535], [5.09, 2.178, 20.535], [8.098, 3.646, 18.715], [0.307, 7.166, 19.304], [4.95, 0.449, 24.107], [10.203, 3.95, 24.113], [1.369, 2.408, 19.21], [2.264, 0.514, 18.989], [1.173, 7.45, 22.72], [6.424, 7.452, 22.723], [4.139, 3.995, 20.459], [4.951, 3.95, 24.108], [6.098, 5.7, 24.536], [8.197, 5.663, 20.689], [6.74, 5.753, 18.871], [5.254, 7.202, 18.528], [7.538, 2.201, 23.013], [3.656, 2.198, 24.477], [3.658, 5.702, 24.478], [0.851, 5.699, 24.533], [10.203, 7.449, 24.112], [2.782, 7.767, 18.712], [9.099, 7.616, 20.357], [3.7, 7.446, 22.522], [2.584, 2.205, 20.95], [0.334, 4.387, 19.555], [8.948, 3.949, 22.53], [7.538, 5.701, 23.015], [6.098, 9.202, 24.534], [3.861, 0.479, 20.32], [3.51, 2.798, 15.989], [6.862, 8.775, 14.384], [4.711, 0.952, 16.108], [8.616, 9.118, 16.046], [10.226, 9.457, 20.28], [5.24, 5.78, 20.636], [6.428, 9.244, 18.466], [7.33, 2.562, 12.805], [2.543, 0.451, 15.361], [4.172, 6.322, 13.244], [6.831, 5.374, 17.0], [5.415, 4.046, 18.8], [8.89, 2.929, 16.586], [4.773, 6.407, 15.334], [5.212, 9.18, 16.582], [1.383, 2.456, 15.473], [4.851, 4.381, 16.586], [10.24, 6.423, 14.191], [9.801, 1.064, 15.711], [2.788, 3.849, 18.973]]}, "structure_after_r2SCAN": {"cell_angstrom": [10.5, 10.5, 30.0], "elements": "O O O Si O O Si O O Si Si Si O O Si Si O Si O Si O Si Si Si O O Si O Si O O O Si Si O O Si O O Si O O Si O O O O O O O O O O Si O Si Si O O Si O O O O O O O O Si O O O O Hf Hf O O O O O O O O Hf Hf O O Hf O O O Hf O O O O Hf Hf O O O O Hf O Hf O O O Hf O Hf Hf O O O O O Hf Hf Hf O O O Hf Hf O O Hf O Hf O O O Hf O Hf O O O O Hf O Hf O Ba Dy O O O Dy O O Dy O O Dy O O Dy Dy Ba O O", "tags": "0110111100111100010000100000110111010111101111010000110011100111100010102121122122212112121111111122221112222122121112211221221112222211211222111111111111111111111", "positions_angstrom": [[9.99, 1.163, 5.662], [6.576, 0.826, 11.277], [3.012, 9.872, 12.833], [6.334, 0.602, 7.451], [10.244, 8.207, 9.607], [7.488, 5.259, 12.63], [8.235, 3.952, 12.063], [0.684, 9.074, 11.868], [8.33, 4.993, 8.154], [7.31, 4.896, 9.418], [10.311, 1.653, 9.509], [3.854, 7.453, 9.689], [8.67, 9.84, 10.948], [0.544, 2.615, 10.532], [10.016, 8.405, 8.042], [2.273, 7.023, 7.272], [2.165, 5.665, 6.373], [7.45, 6.723, 11.812], [5.89, 4.426, 8.738], [10.462, 2.546, 6.451], [2.137, 4.033, 8.443], [7.879, 7.685, 6.228], [3.691, 3.474, 12.141], [8.198, 4.75, 6.537], [9.816, 9.944, 7.541], [5.176, 10.099, 6.899], [4.969, 8.501, 7.121], [7.59, 0.715, 6.433], [6.249, 1.682, 12.628], [7.253, 6.304, 10.213], [8.616, 7.689, 7.666], [4.041, 4.652, 13.144], [0.84, 3.728, 11.618], [10.23, 9.443, 10.634], [2.608, 6.528, 8.796], [7.886, 3.843, 10.487], [9.007, 10.452, 6.216], [11.233, 4.343, 14.907], [3.593, 3.64, 10.534], [7.701, 0.446, 10.207], [3.904, 8.519, 14.919], [3.49, 7.952, 6.677], [10.908, 10.362, 15.935], [4.049, 6.034, 10.445], [8.725, 1.607, 9.788], [6.279, 0.774, 13.93], [8.546, 9.016, 5.464], [9.878, 4.061, 12.308], [6.987, 0.029, 8.816], [0.841, 7.789, 7.321], [8.214, 6.169, 5.694], [1.482, 3.083, 6.09], [2.391, 7.309, 12.803], [2.933, 9.791, 14.489], [6.249, 7.796, 6.383], [5.566, 3.624, 7.339], [2.764, 4.877, 9.825], [8.796, 7.427, 12.297], [0.42, 0.193, 9.854], [2.477, 4.132, 6.858], [10.492, 2.224, 8.033], [2.069, 3.12, 12.576], [6.125, 7.544, 12.238], [3.054, 8.568, 10.535], [4.768, 2.3, 12.415], [5.664, 2.043, 7.651], [4.088, 3.887, 6.71], [4.992, 8.235, 8.71], [2.273, 8.682, 12.0], [6.736, 4.058, 6.29], [1.452, 5.038, 10.84], [9.41, 3.754, 6.107], [5.133, 0.826, 22.004], [10.276, 0.798, 19.905], [3.72, 6.083, 22.489], [1.667, 2.921, 17.03], [3.935, 9.61, 20.364], [10.341, 2.584, 23.969], [10.343, 9.58, 23.97], [4.001, 6.099, 16.687], [2.605, 0.833, 22.204], [7.856, 4.334, 22.204], [2.283, 9.584, 24.016], [5.198, 7.819, 16.408], [11.637, 0.832, 23.596], [1.364, 9.446, 14.88], [11.642, 2.315, 19.783], [3.721, 9.582, 22.49], [7.504, 2.732, 16.379], [10.342, 6.084, 23.971], [1.247, 10.225, 17.35], [10.516, 4.13, 19.923], [9.146, 2.552, 20.389], [9.136, 1.003, 18.253], [9.229, 7.817, 18.311], [6.384, 1.011, 18.08], [5.538, 7.833, 19.866], [7.734, 2.527, 18.438], [10.384, 7.827, 22.012], [5.091, 9.58, 23.962], [10.385, 0.828, 22.013], [2.282, 2.584, 24.017], [2.597, 9.545, 18.699], [6.462, 9.575, 19.765], [3.064, 6.115, 18.442], [7.857, 0.835, 22.204], [5.132, 4.33, 22.006], [2.604, 4.333, 22.201], [6.384, 7.833, 23.591], [4.043, 6.183, 20.237], [8.973, 9.584, 22.497], [3.719, 2.584, 22.489], [9.183, 9.575, 20.35], [7.53, 2.583, 24.017], [6.46, 2.566, 20.059], [9.384, 4.047, 18.283], [1.634, 7.581, 18.786], [6.384, 0.832, 23.59], [11.637, 4.332, 23.595], [2.751, 2.776, 18.65], [3.676, 0.873, 18.392], [2.606, 7.832, 22.203], [7.858, 7.834, 22.206], [5.497, 4.388, 19.948], [6.384, 4.332, 23.59], [7.531, 6.082, 24.018], [9.594, 6.026, 20.193], [8.179, 6.032, 18.277], [6.592, 7.408, 17.938], [8.971, 2.584, 22.496], [5.09, 2.581, 23.96], [5.091, 6.084, 23.961], [2.284, 6.082, 24.016], [11.637, 7.832, 23.595], [4.112, 8.152, 18.248], [10.436, 7.978, 19.862], [5.134, 7.828, 22.004], [3.955, 2.563, 20.407], [1.692, 4.763, 19.082], [10.382, 4.331, 22.013], [8.972, 6.084, 22.498], [7.531, 9.585, 24.017], [5.247, 0.807, 19.831], [4.573, 3.107, 15.718], [7.761, 9.211, 13.938], [5.548, 1.184, 15.974], [9.447, 9.649, 15.976], [11.659, 9.774, 20.027], [6.66, 6.133, 20.148], [7.891, 9.586, 17.832], [7.539, 2.698, 12.798], [3.411, 0.676, 15.149], [4.48, 6.725, 13.364], [8.332, 5.584, 16.401], [6.751, 4.427, 18.285], [9.961, 3.274, 16.175], [5.949, 6.612, 15.029], [6.353, 9.496, 16.204], [2.455, 2.837, 15.046], [6.076, 4.621, 16.152], [10.607, 6.623, 14.116], [10.841, 1.382, 15.344], [4.151, 4.244, 18.45]]}, "notes_on_the_results": {"known_limit": "Where our DFT code holds a lanthanide's 4f shell in the core, it uses pslibrary's PAW files with an added f projector. That projector was set by agreement with VASP, so a repeat in VASP isn't wholly independent. "}, "run_times": ["melt and quench of 2 cells with the learned potential PET-MAD, 64 runs (163 atoms): 2,041 to 4,757 s each on 4 vCPUs (AMD EPYC, Intel Xeon).", "r²SCAN relaxation in our DFT code, 128 runs (163 atoms): 119 to 1,450 s each on 16 vCPUs (AMD EPYC, Intel Xeon).", "HSE06 single point in our DFT code, 4 runs (163 atoms): 458 to 1,595 s each on 16 vCPUs (AMD EPYC, Intel Xeon)."]}